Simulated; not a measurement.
{"formula": "NaTlWCl6", "space_group": "P-31c", "property": "magnetic ground state among collinear orders", "method": {"name": "r²SCAN+U+rVV10 (U = 3 eV on W)", "program": "dft", "known_error": "On oxides and halides with a U in our tests, it told rightly whether a magnet has a net moment or is an antiferromagnet in 158 of 184, missed measured ordered moments by 0.3 μB on average, and gave an order to 10 of 11 that really have none. Its competing phases and elements may have used any of our builds. Put on one zero, their energies agreed within 0.13 meV per atom in nine of ten, but about one magnetic run in fifty ended in another state."}, "notes": ["The moments are spins alone, and a site's is that within a sphere whose radius is about 0.4 of its atom's shortest bond. That holds only a third to three quarters of a 4d or 5d ion's spin.", "The values with spin–orbit coupling rest on a further run, with no atom moved and the spins started along c. All the others leave it out.", "The magnetic orders were compared without spin–orbit coupling, which is strong on W, and can change which is lowest."], "caution": "Some of these results are doubtful; see the notes after them.", "structure": {"cell": {"a": 6.833, "c": 13}, "sites": [["Na", "2c", "1/3", "2/3", 0.25], ["Tl", "2b", 0, 0, 0], ["W", "2d", "2/3", "1/3", 0.25], ["Cl", "12i", 0.0406, 0.3878, 0.6427]], "relaxed_in": "r²SCAN+U+rVV10 (U = 3 eV on W)", "starting_structure": "a calculated one from the Alexandria database"}, "values": {"magnetic_order": "antiferromagnetic", "kind_of_order_is_decided_in_this_method": true, "net_moment_μB_per_formula_unit": 0.0, "site_moments_μB": {"W": [1.27, -1.27]}, "with_spin_orbit": {"sizes_of_spin_moments_μB": {"W": 1.22}}, "without_it_on_the_same_k_points": {"sizes_of_spin_moments_μB": {"W": 1.27}}, "list_of_orders": [{"order": "the ground state's order (spins opposed in none of the W–W pairs at 6.83 Å and all at 7.60 Å)", "energy_meV_per_magnetic_atom": -1.3}, {"order": "spins opposed in 2/3 of the W–W pairs at 6.83 Å and 1/3 at 7.60 Å", "energy_meV_per_magnetic_atom": -1.0}, {"order": "spins opposed in 2/3 of the W–W pairs at 6.83 Å and half at 7.60 Å", "energy_meV_per_magnetic_atom": -0.8}, {"order": "spins opposed in none of the W–W pairs at 6.83 Å and half at 7.60 Å", "energy_meV_per_magnetic_atom": -0.7}, {"order": "parallel spins", "energy_meV_per_magnetic_atom": 0}]}, "ground_state": {"method": "r²SCAN+U+rVV10", "program": "dft", "energy_above_hull_meV_per_atom": 61}, "notes_on_the_results": {"notes": ["By their coarse meshes of k-points, the list's energies can be several meV off.", "Spins are parallel out to 6.83 Å, and opposed in all of the W–W pairs at 7.60 Å and in all at 10.22 Å. The spins form alternating (001) layers, 6.5 Å apart. With its spins parallel, the net moment is 2.00 μB per formula unit, which counts the spin outside the spheres too.", "This is the lowest state found from seven collinear starts. The list's distances and energies, per W, are from rougher runs with fewer k-points, on the structure relaxed from parallel spins. With the full k-points, and relaxed only where that promised a gain, this state lies 1.3 meV per W below parallel spins. Relaxing this order promised next to no gain, so its structure is the one to which the parallel start relaxed. The list leaves out further states, from −0.5 up.", "The electrons with a U may settle in several states, and this is the lowest that a search found in this cell.", "The gap in r²SCAN+U+rVV10 may be too narrow, but a U on Mo or W can also open a gap in a crystal that is really a metal."]}}